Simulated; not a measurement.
{"formula": "Hf2ZrCo2Si3", "space_group": "Cmcm", "property": "relaxed structure and formation energy", "method": {"name": "r²SCAN", "program": "dft", "known_error": "On magnetic metals in our tests, it missed measured formation enthalpies by 0.08 eV per atom and volumes by 2% on average. Its competing phases and elements may have used any of our builds. Put on one zero, their energies agreed within 0.13 meV per atom in nine of ten, but about one magnetic run in fifty ended in another state."}, "notes": ["A learned potential took the relaxation's first steps, and DFT finished it. No distortion of lower symmetry was looked for, except any that an order of spins or orbitals brings, so the crystal may be unstable against one.", "The values with spin–orbit coupling rest on a further run, with no atom moved and the spins started along c. All the others leave it out.", "The hull is built from a list of measured and predicted phases of these elements, in the same method. Most of those were relaxed by a learned potential and then loosely by DFT, which in a few left the potential's cell as it was.", "In our tests the cohesive energies of 22 transition metals missed by 0.4 eV per atom on average, and a compound carries its elements' errors in proportion.", "The states at the Fermi level are averaged over about 0.1 eV.", "A label such as Si1 counts that element's sites, in the structure's order.", "Our list of phases has no other structure of this formula, so none was compared.", "r²SCAN puts the magnetic metals Cr, Fe and Co too low in energy beside many of their compounds, so one that has been made can seem unstable, most of all where that element is among its competing phases. In our tests, the formation energies of CoSb, Co₂P, Zr₂Co, HfCo₂, FeGe, FeSi and Cr₃Si lay about 0.1 to 0.2 eV per atom above measured ones, but those of Pt's alloys with Cr or Fe (CrPt₃, FePt, FePt₃ and Fe₃Pt) lay about as far below.", "r²SCAN can give a metal moments that are too large, or that the real one lacks, and can choose the wrong order."], "values": {"formation_energy_eV_per_atom": -0.829, "energy_above_hull_meV_per_atom": 19, "cohesive_energy_eV_per_atom": 6.06, "band_gap_eV": 0.0, "states_at_fermi_level_per_eV_per_atom": 0.52, "unenhanced_sommerfeld_coefficient_mJ_per_K2_per_mol_of_atoms": 1.24, "density_g_per_cm3": 8.89, "volume_Å3_per_atom": 15.19, "magnetic_order": "ferromagnetic", "kind_of_order_is_decided_in_this_method": true, "net_moment_μB_per_formula_unit": 1.42, "formation_energy_with_spin_orbit_eV_per_atom": -0.83, "band_gap_with_spin_orbit_eV": 0.0, "states_at_fermi_level_with_spin_orbit_per_eV_per_atom": 0.53, "dimensions_of_bonding": 3, "is_polar": false, "nearest_neighbours_Å": {"Co–Si": 2.25, "Zr–Si": 2.67, "Hf–Si": 2.72}, "neighbours": {"Hf": "6 Si (2 at 2.72, 2 at 2.80 and 2 at 2.83 Å), 4 Co (2 at 2.81, 1 at 2.88 and 1 at 2.99 Å), 3 Zr (2 at 3.31 and 1 at 3.35 Å) and 2 Hf at 3.34 and 3.45 Å [1 more Si at 3.23 Å]", "Zr": "5 Si (2 at 2.67, 2 at 2.76 and 1 at 2.97 Å), 4 Co at 3.03 Å and 6 Hf (4 at 3.31 and 2 at 3.35 Å)", "Co": "4 Si (2 at 2.25, 1 at 2.29 and 1 at 2.46 Å), 4 Hf (2 at 2.81, 1 at 2.88 and 1 at 2.99 Å), 2 Co at 2.86 Å and 2 Zr at 3.03 Å", "Si1": "2 Co at 2.46 Å (126° apart), 4 Hf at 2.72 Å and 3 Zr (2 at 2.76 and 1 at 2.97 Å)", "Si2": "3 Co (2 at 2.25 and 1 at 2.29 Å), 1 Si at 2.44 Å, 1 Zr at 2.67 Å and 4 Hf (2 at 2.80 and 2 at 2.83 Å)"}, "shortest_distances_of_other_pairs_Å": {"Zr–Zr": 3.82}, "lowest_mixture_of_other_formulas": [{"formula": "HfCoSi", "space_group": "Pnma", "share_of_atoms": 0.75, "formation_energy_eV_per_atom": -0.804, "structure_is_from": "the Materials Project"}, {"formula": "ZrSi", "space_group": "Cmcm", "share_of_atoms": 0.25, "formation_energy_eV_per_atom": -0.98, "structure_is_from": "the Materials Project"}], "energy_above_that_mixture_meV_per_atom": 19}, "structure": {"cell": {"a": 3.823, "b": 9.909, "c": 12.83}, "sites": [["Hf", "8f", 0, 0.0771, 0.1156], ["Zr", "4c", 0, 0.3665, 0.25], ["Co", "8f", 0, 0.2207, 0.5795], ["Si", "4c", 0, 0.666, 0.25], ["Si", "8f", 0, 0.3895, 0.0423]], "relaxed_in": "r²SCAN", "before_relaxation": {"source": "a calculated one, made by putting other elements into a structure from the Materials Project or the Crystallography Open Database and relaxing it with the learned potential PET-OMat", "space_group": "Cmcm", "cell": {"a": 3.83, "b": 9.971, "c": 12.831}, "sites": [["Hf", "8f", 0, 0.0776, 0.1165], ["Zr", "4c", 0, 0.3664, 0.25], ["Co", "8f", 0, 0.2203, 0.5797], ["Si", "4c", 0, 0.6658, 0.25], ["Si", "8f", 0, 0.3908, 0.0423]]}}, "notes_on_the_results": {"notes": ["The formation energy is relative to hcp Hf, ω-Zr (lower in r²SCAN than its usual form), ferromagnetic fcc Co (lower in r²SCAN than its usual form) and diamond Si."]}, "run_times": {"relaxation_and_ground_state": ["The learned potential PET-OMat, first guess at the structure, which DFT may not use (16 atoms): 15 s on 4 vCPUs (AMD EPYC).", "r²SCAN single point, 10 runs: from 14 s (16 atoms, 40 k-points, spin-polarised) to 4.9 min (32 atoms, 90 k-points, spin-polarised, light settings) on 4 vCPUs, summing to 14 min.", "r²SCAN single point, 2 runs (spin-polarised): 4 s (16 atoms, 480 k-points) and 5 s (32 atoms, 240 k-points) on one H100 GPU.", "r²SCAN relaxation (16 atoms, 160 k-points, spin-polarised, 6 steps): 3.8 min on 4 vCPUs (Intel Xeon Platinum 8488C).", "r²SCAN single point, 7 runs (spin-polarised, light settings): from 2.6 min to 15 min (both of those: 32 atoms, 90 k-points) on 4 vCPUs, summing to 49 min.", "r²SCAN single point with band energies (16 atoms, 480 k-points, bands at 198 k-points, spin-polarised): 5 s on one H100 GPU.", "r²SCAN single point with density of states (16 atoms, 96 k-points, 768-point k-mesh for the density of states, spin-polarised): 1.7 min on 4 vCPUs (Intel Xeon).", "r²SCAN+SOC single point with density of states (16 atoms, 96 k-points, 768-point k-mesh for the density of states): 5.8 min on 16 vCPUs (AMD EPYC).", "Together these used 6.1 vCPU-hours and 13 s of an H100."]}}